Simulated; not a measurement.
{"material": "amorphous Hf₅₄Y₃₀Al₁₆ oxynitride with 40% N", "family": "amorphous high-κ oxides", "design": {"base": "Hf", "second": "Y", "second_percent": 30, "third": "Al", "third_percent": 16, "fourth": null, "fourth_percent": 0, "nitrogen": 40}, "nominal_atomic_percent": {"Al": 6.46, "Hf": 21.82, "N": 23.84, "O": 35.76, "Y": 12.12}, "method": "One cell of this glass, which learned potentials quenched from the melt and DFT then relaxed. One cell's values scatter about the glass's. Springs kept the hot anions from pairing. So fast a quench leaves more disorder than a real glass has, and the composition may really crystallise or unmix. VASP then calculated the cells in r²SCAN+rVV10 at one k-point, without spin. A cell counts as relaxed if no force is over 0.15 eV/Å. A learned potential proposes how the ions follow a strain or a field, and directions in which it slides are pinned. That can leave one cell's modulus a fifth too high. The moduli are Voigt's averages, an upper bound. Neighbours are counted within 1.32 times the cation's usual distance to its three nearest anions, and their means are over the cations. The mean bond length averages each kind of bond's median. The formation energy is from the elements' crystals and molecules, whose runs had their own cutoff and k-meshes, with no correction. The electrons' responses are plain r²SCAN's. The spectrum is of independent electrons on a finer mesh, with the empty bands raised by HSE06's shift. Tauc's line is fitted where α is 30,000 to 200,000 per cm, and no gap is given where it ends well below the cells' lowest transitions. The index is at 633 nm, from ε∞ in a finite field, with that spectrum's dispersion.", "check_against_measurements": {"summary": "Against measurements on dense films and bulk glasses of oxides and oxynitrides, this method's mean error, and its root-mean-square error in a change, were: density 1% low and 5% (45 cases); Young's modulus 18% low and 21% (29 cases); index 1% high and 3% (34 cases); dielectric constant κ 3% low and 37% (76 cases); Tauc gap 13% low and 23% (31 cases, and 1 with no value). Over amorphous materials of all sorts, they were 1% high and 2% for 50 bond lengths, and 1% high and 13% for 53 coordination numbers. No formation energy or thermal conductivity was compared.", "properties": {"density": {"bar": "met", "least_change_taken_as_resolved": "12%"}, "Young's modulus": {"bar": "missed, with an error in a change of 21% (23% among films), against a bar of 11% and 64% for predicting no change", "least_change_taken_as_resolved": "26%"}, "refractive index": {"bar": "missed, with an error in a change of 4.1% among films, against a bar of 3.5% and 19% for predicting no change", "least_change_taken_as_resolved": "7%"}, "dielectric constant κ": {"bar": "missed, with an error in a change of 37% (45% among films), against a bar of 15% and 90% for predicting no change", "least_change_taken_as_resolved": "57%"}, "Tauc gap": {"bar": "missed, with an error in a change of 23%, against a bar of 9% and 39% for predicting no change", "least_change_taken_as_resolved": "26%"}, "mean bond length": {"bar": "missed, with an error in a change of 2.7% among films, against a bar of 2% and 22% for predicting no change", "least_change_taken_as_resolved": "4%"}, "mean coordination number": {"bar": "missed, with an error in a change of 13% (15% among films), against a bar of 10% and 69% for predicting no change", "least_change_taken_as_resolved": "17%"}}}, "atoms_in_the_cell": {"Al": 6, "Hf": 22, "N": 24, "O": 35, "Y": 12}, "density_g_per_cm3": 7.516, "youngs_modulus_gpa": 156.549, "mean_coordination": 5.75, "mean_bond_length_angstrom": 2.174, "formation_energy_ev_per_atom": -2.839, "static_dielectric_constant": 18.236, "refractive_index": 2.268, "tauc_gap_ev": 3.597, "bulk_modulus_gpa": 134.422, "shear_modulus_gpa": 59.939, "electronic_dielectric_constant": 4.876, "hse06_gap_between_levels_at_gamma_ev": 3.742, "failures": [], "structure_from_the_learned_potential": {"cubic_cell_side_angstrom": 11.081, "positions_angstrom": {"Al": [[10.393, 4.385, 9.289], [5.7, 10.263, 7.656], [3.794, 8.221, 8.789], [0.88, 1.834, 1.797], [3.965, 7.654, 0.742], [7.957, 0.33, 8.879]], "Hf": [[6.656, 8.684, 10.584], [1.702, 4.798, 1.105], [9.887, 0.278, 0.42], [1.654, 6.232, 9.197], [4.092, 5.514, 4.186], [4.917, 8.662, 5.146], [8.16, 6.03, 9.939], [1.858, 2.27, 10.14], [7.589, 8.122, 7.086], [5.039, 2.029, 9.403], [9.684, 8.014, 4.821], [2.175, 3.076, 4.089], [7.499, 3.232, 0.24], [8.709, 8.827, 1.949], [7.541, 5.592, 4.954], [6.267, 10.861, 2.506], [7.055, 6.156, 1.852], [10.622, 5.229, 6.095], [4.604, 4.898, 10.325], [8.164, 10.932, 5.379], [10.724, 7.605, 11.075], [4.245, 2.352, 1.751]], "N": [[0.363, 6.384, 1.409], [6.685, 4.083, 6.022], [6.973, 7.087, 8.798], [0.762, 0.861, 0.123], [3.727, 6.312, 8.838], [8.694, 3.993, 9.839], [8.479, 7.07, 3.234], [8.945, 6.577, 6.254], [6.298, 7.126, 5.772], [2.436, 2.81, 1.049], [7.4, 10.017, 0.959], [1.073, 6.04, 7.267], [3.376, 5.875, 0.574], [4.222, 3.299, 3.558], [6.97, 9.911, 8.906], [8.354, 7.424, 0.342], [8.099, 4.315, 1.926], [9.133, 9.341, 6.316], [10.4, 9.418, 0.981], [3.335, 7.4, 4.646], [1.326, 8.01, 10.057], [5.35, 2.982, 0.194], [0.993, 4.285, 10.077], [6.983, 1.097, 3.962]], "O": [[5.794, 9.296, 3.505], [8.369, 1.624, 1.028], [2.322, 5.143, 3.199], [0.858, 10.858, 6.342], [5.051, 0.848, 7.604], [5.681, 7.587, 1.134], [0.916, 3.755, 5.485], [3.394, 0.836, 9.854], [9.058, 9.859, 3.721], [5.845, 3.96, 8.692], [4.579, 0.424, 1.802], [7.062, 1.724, 9.51], [0.549, 8.84, 4.425], [2.757, 8.676, 1.503], [9.615, 0.401, 9.439], [6.478, 9.989, 6.103], [5.938, 5.709, 3.432], [0.333, 3.487, 2.419], [10.121, 3.718, 7.604], [1.745, 1.287, 3.31], [9.249, 4.278, 4.62], [3.486, 3.403, 9.224], [3.087, 2.208, 5.814], [10.197, 6.218, 9.534], [3.448, 9.987, 5.686], [2.604, 9.494, 8.325], [4.912, 8.658, 7.504], [11.052, 6.407, 4.452], [8.192, 1.042, 7.213], [6.496, 5.324, 11.036], [1.344, 1.94, 8.15], [9.772, 1.17, 5.122], [4.414, 8.744, 10.378], [10.424, 0.993, 2.362], [3.893, 4.783, 6.008]], "Y": [[0.199, 10.976, 4.163], [2.289, 3.905, 7.211], [5.417, 5.743, 7.343], [5.348, 2.43, 5.249], [7.811, 3.237, 7.799], [1.67, 7.462, 3.057], [2.799, 0.407, 7.198], [1.828, 8.558, 6.263], [2.215, 9.978, 10.798], [8.81, 2.343, 3.248], [10.544, 1.139, 7.307], [10.041, 5.267, 2.766]]}}, "structure_relaxed_by_dft": {"cubic_cell_side_angstrom": 11.017, "positions_angstrom": {"Al": [[10.327, 4.35, 9.297], [5.29, 10.081, 7.326], [3.841, 8.07, 8.75], [0.8, 1.814, 1.731], [4.031, 7.603, 0.828], [7.711, 0.218, 8.836]], "Hf": [[6.599, 8.634, 10.437], [1.723, 4.783, 1.069], [9.646, 0.125, 0.526], [1.438, 6.361, 9.091], [4.045, 5.499, 4.078], [5.205, 8.629, 4.81], [8.124, 5.959, 9.92], [1.742, 2.201, 10.002], [7.546, 8.18, 7.095], [4.992, 1.979, 9.302], [9.715, 8.024, 4.851], [2.07, 3.103, 4.061], [7.375, 3.167, 0.283], [8.348, 8.741, 2.09], [7.536, 5.58, 4.94], [6.489, 0.132, 2.282], [7.016, 6.035, 1.841], [10.564, 5.293, 6.087], [4.514, 4.815, 10.254], [8.09, 10.908, 5.317], [10.549, 7.667, 0.086], [4.106, 2.305, 1.745]], "N": [[0.382, 6.347, 1.319], [6.655, 4.089, 6.032], [6.967, 7.051, 8.766], [0.633, 0.805, 0.091], [3.578, 6.201, 8.833], [8.666, 3.889, 9.877], [8.415, 6.965, 3.253], [8.917, 6.64, 6.223], [6.366, 7.153, 5.649], [2.335, 2.774, 0.976], [7.457, 10.031, 0.729], [1.117, 6.28, 7.114], [3.476, 5.815, 0.731], [4.128, 3.302, 3.525], [6.608, 9.812, 8.708], [8.297, 7.347, 0.379], [8.085, 4.241, 1.934], [9.21, 9.411, 6.431], [10.212, 9.321, 1.274], [3.49, 7.509, 4.38], [1.113, 8.167, 9.925], [5.242, 2.924, 0.2], [1.043, 4.3, 9.931], [6.964, 1.215, 4.055]], "O": [[6.413, 9.405, 3.312], [7.945, 1.488, 1.309], [2.228, 5.142, 3.197], [1.078, 10.582, 6.221], [5.03, 0.922, 7.469], [5.75, 7.616, 1.232], [0.928, 3.866, 5.483], [3.32, 0.819, 9.747], [9.06, 9.786, 3.786], [5.801, 3.937, 8.665], [4.629, 0.405, 1.841], [7.005, 1.676, 9.539], [0.658, 8.787, 4.418], [2.764, 8.656, 1.444], [9.352, 0.044, 9.478], [6.517, 9.826, 6.047], [5.926, 5.612, 3.432], [0.323, 3.466, 2.433], [10.012, 3.972, 7.588], [1.72, 1.286, 3.236], [9.245, 4.299, 4.632], [3.427, 3.307, 9.089], [3.008, 2.29, 5.814], [10.156, 6.191, 9.515], [3.967, 10.028, 5.832], [2.843, 9.492, 8.289], [4.851, 8.233, 7.334], [10.983, 6.424, 4.367], [8.139, 0.973, 7.223], [6.439, 5.233, 10.98], [1.101, 1.757, 8.106], [9.791, 1.085, 5.186], [4.437, 8.57, 10.336], [10.263, 1.045, 2.339], [3.836, 4.898, 5.942]], "Y": [[0.2, 10.889, 4.068], [2.282, 4.019, 7.204], [5.374, 5.805, 7.294], [5.295, 2.443, 5.28], [7.842, 3.176, 7.756], [1.644, 7.466, 2.97], [2.757, 0.537, 7.164], [2.138, 8.498, 6.16], [2.236, 9.936, 10.682], [8.8, 2.432, 3.369], [10.393, 0.331, 7.392], [10.021, 5.27, 2.744]]}}, "run_times": ["melt and quench on the learned potential PET-MAD-S 1.6 (with VASP's single points, to correct its pressure), 6 runs (99 atoms): 5,927 to 6,587 s each on 4 vCPUs (AMD EPYC, Intel Xeon).", "r²SCAN+rVV10 relaxation in VASP, 6 runs (99 atoms): 351 to 2,040 s each on 16 vCPUs (AMD EPYC, Intel Xeon).", "r²SCAN response to a field in VASP, 4 runs (99 atoms): 823 to 2,092 s each on 16 vCPUs (AMD EPYC, Intel Xeon).", "r²SCAN+rVV10 force constants in VASP, 4 runs (99 atoms): 491 to 962 s each on 16 vCPUs (AMD EPYC, Intel Xeon).", "r²SCAN+rVV10 elastic constants in VASP, 6 runs (99 atoms): 734 to 1,566 s each on 16 vCPUs (AMD EPYC, Intel Xeon).", "HSE06 levels in VASP, 4 runs (99 atoms): 181 to 409 s each on 16 vCPUs (AMD EPYC, Intel Xeon).", "r²SCAN optical spectrum in VASP, 4 runs (99 atoms): 600 to 1,168 s each on 16 vCPUs (AMD EPYC, Intel Xeon)."]}